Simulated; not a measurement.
{"formula": "La2Pd2O5", "space_group": "P4_2/m", "property": "point defect", "of": {"defect": "interstitial La"}, "method": {"name": "r²SCAN supercell at one k-point, searched from several starting structures in PBEsol, corrected for its size, and set against HSE06's band edges", "program": "VASP 6.6.1, with our DFT code for the band edges and the permittivity, and pydefect 0.10.1 for the correction", "known_error": "This sort of defect wasn't checked systematically, but donors' levels deeper than 0.1 eV were 0.4 eV from measured ones on average, and anion vacancies' 0.6 eV; formation energies were 0.5 eV off for Schottky and Frenkel pairs, nearly all in halides, and a like calculation of neutral oxygen vacancies was 0.8 eV off."}, "notes": ["Charges from +3 to +1 were calculated, in a supercell of 72 atoms whose images lie 11.0 Å apart. There, at one mean-value k-point, away from Γ, VASP relaxed nine defect structures with PBEsol, and then, with r²SCAN, the best at each charge that the defect held. A relaxation stops, often at its first step in the second functional, once it is predicted to gain under 4 meV more in the first or 8 meV in the second, and that gain is counted. One that runs out of steps may have up to 50 meV left. The size correction (after Kumagai and Oba) uses a static permittivity of 17.4 to 18.0 by axis.", "Where La has a partly filled d or f shell, its levels are less sure, since r²SCAN misplaces such a shell.", "O₂ is taken as no richer than at 1000 K and 1 bar, and all else is at 0 K.", "The remaining notes are on the crystal's structure and ground state.", "In our tests on compounds of Rh, Ir, Pd, Pt or Au with oxygen or a halogen, the gap in r²SCAN was typically 30 to 50% narrower than HSE06's, which may itself be too wide."], "caution": "Some of these results are doubtful; see the notes after them.", "values": {"host_band_gap_eV": 2.87, "stable_charges": [3, 2, 1, 0], "further_charges_may_be_stable": true, "transition_levels": [{"charges": "+3/+2", "above_valence_band_eV": 1.3, "below_conduction_band_eV": 1.58}, {"charges": "+2/+1", "above_valence_band_eV": 1.64, "below_conduction_band_eV": 1.23}, {"charges": "+1/0", "above_valence_band_eV": null, "below_conduction_band_eV": null}], "formation_energy_with_fermi_level_at_valence_band_top_eV": {"+3": 2.28, "+2": 3.58, "+1": 5.22, "0": null}, "formation_energy_with_fermi_level_in_mid_gap_eV": 6.45, "growth_for_these_energies": {"favours_the_defect": "most", "chemical_potentials_from_elements_at_0_K_eV": {"La": -6.81}, "in_equilibrium_with": ["elemental Pd", "solid La₂O₃ from the Materials Project"]}, "opposite_growth": {"chemical_potentials_from_elements_at_0_K_eV": {"La": -7.98}, "in_equilibrium_with": ["O₂ gas at 1000 K and 1 bar", "solid PdO from the Materials Project"], "adds_to_formation_energy_eV": 1.17}, "unpaired_electrons": {"+3": 0, "+2": 1, "+1": 0}, "capture_of_a_carrier": {"charge_before": 3, "captures": "electron", "zero_phonon_line_eV": 1.58, "relaxation_energy_eV": 0.79, "mean_phonon_energy_meV": 21, "huang_rhys_factor": 37.5, "classical_barrier_to_nonradiative_capture_eV": 0.2, "emission_peak_if_radiative_eV": 0.79, "emission_width_at_300_K_eV": 0.49}}, "structure": {"cell": {"a": 6.711, "c": 5.625}, "sites": [["La", "4j", 0.1078, 0.2632, 0], ["Pd", "4j", 0.4052, 0.6898, 0], ["O", "2e", 0, 0, 0.25], ["O", "8k", 0.2018, 0.5944, 0.2423]], "relaxed_in": "r²SCAN", "starting_structure": "a measured one from the Crystallography Open Database"}, "ground_state": {"method": "r²SCAN", "program": "our DFT code", "energy_above_hull_meV_per_atom": 0, "magnetic_order": "none"}, "notes_on_the_results": {"notes": ["Aligned by the mean electrostatic potential, HSE06's valence-band top lies 0.78 eV below r²SCAN's, and its conduction-band bottom 0.64 eV above r²SCAN's, whose gap is 1.45 eV with the supercell's settings. Unless it is said below, a deep level stays put while those edges move, so its depth changes by that edge's shift.", "The level (+1/0) isn't settled: at a charge of 0, its electron might trap itself in so polar a crystal, and no distortion that would trap it was calculated. It isn't known whether the defect can turn negative.", "At a charge of +3, it has 6 O at 2.23 to 2.61 Å and 1 Pd at 2.49 Å. At a charge of +2, with one unpaired electron and 52% of the atoms' spin on one Pd, it has 4 O at 2.24 to 2.39 Å and 1 Pd at 2.54 Å, and one Pd atom has moved 1.0 Å away from it. At a charge of +1, it has 4 O at 2.24 to 2.43 Å and 1 Pd at 2.43 Å, and one Pd atom has moved 1.0 Å away from it.", "From its element at 0 K, whatever else that would form, it costs 6.81 eV less.", "At a charge of +3 the defect can capture an electron from the conduction-band bottom, which frees 1.58 eV. The atoms then move, by 10.0 amu^½ Å in mass-weighted distance, and give 0.79 eV to phonons, so the emission peaks at 0.79 eV. Of that relaxation, 0.20 eV is the correction for the cell's size, mostly for the ions' polarisation beyond it. The motion and its forces are only those within the cell. By the forces that set off that motion, the phonons' mean energy is 21 meV, and so the Huang–Rhys factor is 37. That makes the band 0.30 eV wide at half its height in the cold, and 0.49 eV at 300 K. The two states' parabolas cross 0.20 eV up, which is the classical barrier to capture without light. Any error in HSE06's gap passes into these energies. Stiff modes rule the phonons' mean energy, so the Huang–Rhys factor is a lower bound. In our tests in GaN, this method's emission peaks were 0.15 to 0.9 eV too low.", "These further numbers aren't settled. With a calculated band mass of 1.3 free-electron masses, a hydrogen-like model would bind the electron at a charge of 0 by roughly 0.057 eV.", "These numbers aren't settled, and are only for information. With the Fermi level at the valence-band top, the formation energy came out at 8.03 eV or less at a charge of 0. A bound isn't a run's energy, but that of the next charge with a weakly bound carrier added.", "The size correction reaches 2.0 eV, so the energy at a charge of +3 is less sure. Each charge's spin was chosen at a k-point that splits degenerate levels, and in PBEsol unless another came close there, so a higher one may be the true one. Only its likeliest places were calculated, so a lower one may have been missed. Only the nearest neighbours are listed, so longer bonds may be left out. In such a compound of Pd, HSE06's gap may be too wide as well as too narrow, and the levels' depths err with it. The edges' error also passes into the formation energies of charged states, and of those with a shallow or localised carrier."]}, "run_times": {"this_property": ["Our DFT code, r²SCAN single point (18 atoms, 36 k-points): 9 s on 4 vCPUs (AMD EPYC).", "Our DFT code, HSE06 single point with band energies (18 atoms, 54 k-points, bands at 2 k-points): 1.9 min on 16 vCPUs (AMD EPYC).", "Our DFT code, r²SCAN single point with band energies (18 atoms, 90 k-points, bands at 4 k-points): 11 s on 4 vCPUs (AMD EPYC).", "Our DFT code, r²SCAN DFPT Γ-point phonons, permittivity and Born charges with their ground state (18 atoms, 54 k-points, further k-points of its own for the field's response): 55 s on 16 vCPUs (AMD EPYC).", "pydefect, finite-size charge corrections, 14 runs: 2 to 3 s each on 4 vCPUs, summing to 31 s.", "Its runs, timed or not, include those on the perfect crystal, and any on an element, but not those behind its hull of competing phases."]}}